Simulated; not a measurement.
{"material": "amorphous SiO₂/largely crystalline HfO₂ with an oxide layer of 75% Sn and 25% Ti", "family": "dipole layers between amorphous silica and largely crystalline hafnia", "design": {"dopant": "Ti", "codopant": "Sn", "share": 75}, "added_cations_1e14_per_cm2": {"Sn": 5.44, "Ti": 1.81}, "method": "Learned potentials made this structure. NEP89 quenched the two films, and PET-MAD relaxed them, and then, with every mass set to 25 u, melted the middle of the stack at 5000 K, held it at 3200 K for 4.5 ps, cooled it to 1400 K in 9 ps and then to 100 K, and relaxed it. r²SCAN at 500 eV (PAW, Γ point, dipole correction) then relaxed it for up to 12 steps, towards 0.12 eV/Å. Atoms tagged 0 stayed where the potentials put them, and those tagged 2 moved as one body. The undoped stacks' and crystalline oxides' values were calculated beforehand in the DFT code, with the same PAW files. A threshold shift is the vacuum step of a blank, which is the same stack with a layer of HfO₂, less this stack's.", "check_against_measurements": "This method missed its check: for six elements, differences between mean shifts were 0.32 V off, where 0.25 was allowed and predicting no change gives 0.44. That supports a large change's direction, and not its size. The other quantities are unchecked. No measured shift was compared for Sn. Measured with Ti alone, in other stacks: about +0.25 V for 1 nm of its oxide (Maeng et al., Applied Physics Letters 96, 082905, 2010).", "limits": "There is no silicon channel, gate metal or fixed charge, and the layer was put at the interface by hand. The potentials have no explicit long-range electrostatics. PET-MAD's energies favour large dipoles more than r²SCAN's do, so it probably exaggerates differences between layers. The slab's free faces can set its gap. The melt's height is fixed by an assumed volume for each oxide, which the added thickness mostly repeats.", "note": "This is one small glass. Its step scatters from glass to glass by 0.6 to 1.2 V, depending on the layer, so only the mean of many is a prediction. A state's shares are as the DFT code divides it among the atoms, and another division would give other shares.", "zero_of_the_shifts": "The blank only adds HfO₂ to HfO₂, which should shift nothing, yet its vacuum step lies 0.26 ± 0.05 V from that of the stack with no layer, for an unknown cause. So the zero of these shifts is unsure by about that much, and those from the blank were mostly more negative than the measured ones. This layer's mean shift is negative from the blank and positive from the stack with no layer, so the calculation doesn't show which way it moves a threshold.", "threshold_shift_of_all_cells_V": {"mean": -0.177, "standard_error": 0.064, "cells": 120, "mean_from_the_stack_with_no_layer": 0.059}, "r2SCAN": {"vacuum_step_hafnia_less_silica_eV": 0.381, "slab_gap_eV": 2.383, "highest_filled_state_shares": {"Si": 0.0, "O": 0.94, "Hf": 0.06, "Ti": 0.0, "Sn": 0.0}, "lowest_empty_state_shares": {"Si": 0.01, "O": 0.32, "Hf": 0.02, "Ti": 0.49, "Sn": 0.15}, "threshold_shift_V": -1.786, "largest_force_left_eV_per_angstrom": 0.222, "dopants": {"Sn": {"effective_coordination_number": 4.84, "oxygen_bond_angstrom": 2.024, "share_of_its_oxygens_on_Si": 0.23, "share_of_its_oxygens_on_Hf": 0.5}, "Ti": {"effective_coordination_number": 4.68, "oxygen_bond_angstrom": 1.924, "share_of_its_oxygens_on_Si": 0.09, "share_of_its_oxygens_on_Hf": 0.73}}, "Si_O_Si_bridges": 43, "oxygens_on_one_Si": 8, "O_O_bonds": 0}, "structure_from_the_learned_potentials": {"cell_angstrom": [10.5, 10.5, 29.0], "elements": "Si O Si O O Si Si O Si O O O O Si O Si O O O O Si O Si O O Si Si Si O O O O Si O O Si O O O Si O O O Si O Si O O O O O O O Si Si O O O O O O O Si Si Si O Si O O Si O O O Hf O O O Hf Hf O Hf O O O O O O O O O O Hf O O O Hf O O O Hf O O O O O Hf O O O Hf O Hf O Hf Hf O Hf O O O O O Hf Hf O Hf Hf O O O Hf O Hf Hf O O Hf O O O Hf O Hf Hf O O Ti O O O Sn O O O O O O O Sn O O Sn O O Ti Sn Sn Sn", "tags": "000011000110111111111010000111101010110101001101010011001110000000001100122111212212122122211111112122112221221221221211122211112212211221222111111111111111111111111111", "positions_angstrom": [[4.75, 7.036, 8.568], [2.42, 5.132, 5.822], [0.911, 1.338, 6.087], [9.968, 1.146, 5.318], [8.19, 0.263, 11.832], [7.913, 6.494, 8.58], [4.015, 5.354, 6.2], [6.361, 6.863, 8.778], [9.177, 10.267, 5.751], [1.023, 8.554, 10.159], [9.491, 10.29, 17.844], [8.077, 5.046, 7.92], [1.565, 3.43, 12.753], [4.137, 0.732, 10.955], [5.574, 5.362, 11.478], [0.78, 8.595, 11.895], [3.24, 4.637, 10.18], [10.187, 7.437, 12.283], [4.484, 1.083, 9.382], [2.972, 1.535, 11.701], [1.853, 4.715, 9.353], [4.184, 5.686, 7.808], [4.866, 8.534, 11.09], [8.884, 2.545, 8.033], [4.571, 6.675, 5.411], [6.017, 2.934, 6.174], [1.333, 4.062, 6.415], [6.822, 0.185, 11.009], [2.041, 8.501, 12.845], [10.102, 6.175, 14.726], [4.27, 7.406, 10.033], [9.097, 10.41, 7.391], [0.289, 3.633, 11.815], [2.568, 8.235, 5.431], [5.558, 0.873, 11.77], [8.727, 3.839, 7.059], [0.163, 10.096, 12.043], [7.075, 1.03, 9.624], [7.56, 3.459, 5.97], [9.546, 6.206, 13.166], [10.188, 4.301, 6.422], [7.937, 6.286, 13.193], [1.618, 2.688, 5.581], [0.97, 7.788, 8.783], [1.538, 6.3, 8.917], [9.695, 0.705, 11.39], [4.386, 8.223, 7.507], [9.974, 2.233, 11.806], [6.209, 0.022, 7.426], [9.841, 0.651, 9.776], [0.701, 8.116, 7.249], [10.209, 9.089, 5.23], [0.675, 4.108, 10.288], [2.962, 2.635, 12.928], [6.171, 10.5, 5.796], [0.667, 1.459, 7.686], [9.192, 7.309, 8.89], [4.16, 3.646, 12.52], [3.041, 6.022, 12.419], [5.818, 1.536, 5.335], [7.659, 10.104, 5.221], [1.819, 3.884, 7.937], [4.148, 8.184, 5.885], [5.887, 1.155, 8.536], [1.2, 8.951, 5.945], [4.926, 4.071, 5.782], [9.696, 1.158, 8.277], [5.078, 9.391, 5.295], [9.885, 4.794, 12.446], [3.978, 5.0, 11.616], [1.77, 10.483, 5.956], [5.759, 2.565, 7.745], [9.036, 2.434, 18.122], [4.226, 2.5, 23.355], [0.226, 9.504, 21.767], [6.515, 2.398, 18.363], [4.126, 4.185, 19.966], [5.169, 9.433, 19.649], [6.892, 7.75, 22.252], [9.14, 1.02, 14.864], [4.228, 5.999, 23.354], [3.083, 0.751, 23.777], [1.49, 9.244, 18.084], [5.525, 7.749, 23.724], [1.216, 7.759, 20.192], [0.228, 6.002, 21.766], [5.476, 9.503, 21.768], [7.04, 3.104, 13.433], [0.273, 4.25, 23.721], [8.002, 2.5, 21.963], [8.004, 6.001, 21.961], [2.695, 4.212, 18.486], [6.623, 9.66, 18.043], [1.245, 0.838, 20.064], [3.949, 0.487, 16.624], [5.268, 5.893, 19.73], [1.365, 0.581, 15.964], [3.691, 2.496, 18.213], [8.332, 4.251, 23.774], [10.24, 6.194, 19.57], [5.473, 2.502, 21.768], [3.084, 7.751, 23.776], [8.853, 8.231, 16.351], [5.986, 7.81, 16.386], [0.223, 2.499, 21.764], [9.478, 2.499, 23.351], [3.082, 4.251, 23.779], [1.259, 2.88, 17.783], [5.524, 4.249, 23.724], [9.48, 9.5, 23.355], [4.074, 0.5, 19.827], [9.477, 5.999, 23.352], [0.276, 0.752, 23.724], [7.792, 4.093, 18.218], [1.641, 4.251, 22.251], [2.754, 9.501, 21.964], [2.786, 2.13, 16.383], [5.476, 6.0, 21.767], [9.254, 7.948, 19.332], [6.501, 0.494, 15.65], [1.365, 4.268, 20.063], [8.334, 0.752, 23.779], [4.228, 9.501, 23.353], [6.891, 0.751, 22.253], [6.592, 7.597, 19.8], [0.08, 9.7, 19.598], [7.462, 7.596, 17.847], [6.248, 5.711, 17.812], [2.751, 2.501, 21.966], [2.755, 6.0, 21.964], [5.008, 2.245, 19.703], [5.524, 0.752, 23.726], [1.64, 0.75, 22.249], [2.6, 7.68, 18.737], [6.729, 4.447, 20.066], [8.003, 9.501, 21.971], [1.643, 7.75, 22.25], [7.541, 3.729, 16.198], [8.334, 7.748, 23.778], [0.275, 7.752, 23.723], [6.89, 4.25, 22.25], [9.364, 4.381, 19.608], [7.874, 0.836, 18.658], [0.084, 2.539, 19.52], [3.728, 6.043, 18.234], [3.018, 7.044, 15.66], [10.179, 6.951, 16.348], [4.075, 9.199, 14.898], [4.044, 8.821, 17.799], [6.561, 0.629, 20.195], [6.476, 4.971, 13.215], [3.426, 4.227, 16.445], [9.246, 0.767, 20.091], [8.898, 6.016, 17.624], [6.307, 9.179, 10.597], [3.144, 2.133, 14.413], [0.718, 8.538, 15.664], [0.995, 6.368, 17.924], [3.546, 7.47, 13.722], [3.724, 9.678, 10.935], [5.062, 8.01, 12.566], [7.516, 2.137, 15.087], [4.028, 7.735, 20.152], [5.157, 5.818, 14.424], [5.391, 9.712, 16.279], [4.638, 5.957, 16.339], [2.542, 9.423, 16.253], [10.025, 10.172, 15.962]]}, "structure_after_r2SCAN": {"cell_angstrom": [10.5, 10.5, 29.0], "elements": "Si O Si O O Si Si O Si O O O O Si O Si O O O O Si O Si O O Si Si Si O O O O Si O O Si O O O Si O O O Si O Si O O O O O O O Si Si O O O O O O O Si Si Si O Si O O Si O O O Hf O O O Hf Hf O Hf O O O O O O O O O O Hf O O O Hf O O O Hf O O O O O Hf O O O Hf O Hf O Hf Hf O Hf O O O O O Hf Hf O Hf Hf O O O Hf O Hf Hf O O Hf O O O Hf O Hf Hf O O Ti O O O Sn O O O O O O O Sn O O Sn O O Ti Sn Sn Sn", "tags": "000011000110111111111010000111101010110101001101010011001110000000001100122111212212122122211111112122112221221221221211122211112212211221222111111111111111111111111111", "positions_angstrom": [[4.75, 7.036, 8.568], [2.42, 5.132, 5.822], [0.911, 1.338, 6.087], [9.968, 1.146, 5.318], [8.08, 0.275, 11.826], [7.914, 6.482, 8.603], [4.015, 5.354, 6.2], [6.361, 6.863, 8.778], [9.177, 10.267, 5.751], [0.935, 8.632, 10.103], [8.975, 10.494, 17.442], [8.077, 5.046, 7.92], [1.392, 3.502, 12.622], [4.034, 0.772, 10.858], [5.496, 5.369, 11.468], [0.629, 8.677, 11.808], [3.201, 4.609, 10.139], [10.005, 7.541, 12.143], [4.448, 1.059, 9.295], [2.848, 1.644, 11.48], [1.817, 4.718, 9.337], [4.184, 5.686, 7.808], [4.8, 8.598, 11.017], [8.884, 2.545, 8.033], [4.571, 6.675, 5.411], [6.017, 2.934, 6.174], [1.333, 4.062, 6.415], [6.724, 0.237, 10.996], [1.9, 8.565, 12.711], [9.905, 6.167, 14.515], [4.221, 7.438, 9.996], [9.097, 10.41, 7.391], [0.117, 3.703, 11.688], [2.568, 8.235, 5.431], [5.432, 0.91, 11.718], [8.727, 3.839, 7.059], [0.053, 10.182, 12.032], [7.044, 1.096, 9.64], [7.56, 3.459, 5.97], [9.356, 6.287, 12.973], [10.188, 4.301, 6.422], [7.755, 6.387, 13.026], [1.618, 2.688, 5.581], [0.97, 7.788, 8.783], [1.529, 6.31, 8.924], [9.565, 0.764, 11.376], [4.386, 8.223, 7.507], [9.788, 2.316, 11.708], [6.209, 0.022, 7.426], [9.774, 0.65, 9.771], [0.701, 8.116, 7.249], [10.209, 9.089, 5.23], [0.57, 4.122, 10.171], [2.777, 2.676, 12.766], [6.171, 10.5, 5.796], [0.667, 1.459, 7.686], [9.201, 7.293, 8.877], [3.988, 3.712, 12.522], [2.945, 6.133, 12.238], [5.818, 1.536, 5.335], [7.659, 10.104, 5.221], [1.819, 3.884, 7.937], [4.148, 8.184, 5.885], [5.887, 1.155, 8.536], [1.2, 8.951, 5.945], [4.926, 4.071, 5.782], [9.696, 1.158, 8.277], [5.078, 9.391, 5.295], [9.703, 4.9, 12.216], [3.908, 5.042, 11.573], [1.77, 10.483, 5.956], [5.759, 2.565, 7.745], [8.42, 2.654, 17.546], [3.596, 2.689, 22.958], [-0.405, 9.693, 21.37], [5.919, 2.664, 17.948], [3.52, 4.355, 19.628], [4.575, 9.618, 19.288], [6.262, 7.939, 21.855], [8.885, 1.109, 14.475], [3.598, 6.188, 22.957], [2.452, 0.94, 23.38], [1.011, 9.43, 17.748], [4.895, 7.938, 23.327], [0.621, 7.905, 19.789], [-0.402, 6.191, 21.369], [4.846, 9.692, 21.371], [6.959, 3.139, 13.108], [-0.357, 4.439, 23.324], [7.372, 2.689, 21.566], [7.374, 6.19, 21.564], [2.059, 4.33, 18.185], [6.087, 9.791, 17.801], [0.637, 1.021, 19.677], [3.547, 0.636, 16.382], [4.673, 6.078, 19.35], [0.934, 0.665, 15.619], [3.117, 2.666, 17.884], [7.702, 4.44, 23.377], [9.657, 6.327, 19.224], [4.843, 2.691, 21.371], [2.454, 7.94, 23.379], [8.523, 8.367, 16.008], [5.858, 8.277, 15.868], [-0.408, 2.688, 21.367], [8.847, 2.688, 22.954], [2.451, 4.44, 23.382], [0.667, 2.98, 17.458], [4.893, 4.438, 23.327], [8.85, 9.688, 22.958], [3.483, 0.676, 19.458], [8.847, 6.188, 22.955], [-0.354, 0.94, 23.326], [7.21, 4.313, 17.811], [1.011, 4.44, 21.854], [2.124, 9.69, 21.567], [2.283, 2.18, 16.099], [4.846, 6.189, 21.37], [8.694, 8.116, 18.92], [6.396, 0.805, 15.788], [0.714, 4.488, 19.682], [7.704, 0.941, 23.382], [3.598, 9.69, 22.956], [6.261, 0.94, 21.856], [6.015, 7.74, 19.422], [-0.483, 9.896, 19.192], [7.004, 7.809, 17.498], [5.65, 5.948, 17.368], [2.121, 2.69, 21.569], [2.125, 6.188, 21.567], [4.446, 2.423, 19.337], [4.894, 0.941, 23.329], [1.01, 0.939, 21.852], [2.047, 7.814, 18.368], [6.134, 4.657, 19.646], [7.373, 9.69, 21.574], [1.012, 7.94, 21.853], [6.977, 4.062, 15.676], [7.704, 7.937, 23.381], [-0.355, 7.941, 23.326], [6.26, 4.44, 21.853], [8.743, 4.507, 19.217], [7.237, 1.046, 18.134], [-0.58, 2.679, 19.107], [3.126, 6.122, 17.875], [2.709, 7.098, 15.347], [9.809, 7.053, 16.071], [3.75, 9.374, 14.621], [3.583, 8.867, 17.41], [5.976, 0.871, 19.765], [6.374, 5.01, 13.248], [2.729, 4.275, 16.049], [8.631, 1.017, 19.586], [8.363, 6.168, 17.274], [6.223, 9.253, 10.505], [2.896, 2.041, 14.196], [0.392, 8.611, 15.343], [0.464, 6.475, 17.574], [3.427, 7.589, 13.54], [3.63, 9.715, 10.866], [5.019, 8.105, 12.495], [7.365, 2.307, 14.852], [3.432, 7.897, 19.785], [4.945, 5.921, 14.289], [5.105, 9.91, 15.989], [4.037, 5.773, 16.028], [2.197, 9.576, 15.926], [9.632, 10.204, 15.624]]}, "run_times": ["melt and quench of 2 cells with the learned potential PET-MAD, 64 runs (168 atoms): 2,033 to 5,583 s each on 4 vCPUs (AMD EPYC, Intel Xeon).", "r²SCAN relaxation, 127 runs (168 atoms): 109 to 1,089 s each on 16 vCPUs (AMD EPYC, Intel Xeon).", "HSE06 single point, 3 runs (168 atoms): 490 to 1,494 s each on 16 vCPUs (AMD EPYC, Intel Xeon)."]}